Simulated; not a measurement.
{"formula": "Cs4CoO4", "space_group": "I-42m", "property": "relaxed structure and formation energy", "method": {"name": "r²SCAN+U+rVV10 (U = 2.3 eV on Co)", "program": "dft", "known_error": "On oxides and halides with a U in our tests, it missed measured formation enthalpies by 0.03 eV per atom and volumes by 2% on average. Its competing phases and elements may have used any of our builds. Put on one zero, their energies agreed within 0.13 meV per atom in nine of ten, but about one magnetic run in fifty ended in another state."}, "notes": ["A learned potential took the relaxation's first steps, and DFT finished it. No distortion of lower symmetry was looked for, except any that an order of spins or orbitals brings, so the crystal may be unstable against one.", "The hull is built from a list of measured and predicted phases of these elements, in the same method. Most of those were relaxed by a learned potential and then loosely by DFT, which in a few left the potential's cell as it was.", "The energies of the metals with a U, and of O₂, F₂ and Cl₂, each have a shift that is fitted to measured formation enthalpies.", "A label such as Cs1 counts that element's sites, in the structure's order.", "The formation energy is relative to bcc Cs, Co's fitted energy and O₂'s fitted energy.", "Its gap is called direct or indirect in the zone of the magnetic cell, which is twice as large as the crystal's primitive cell and folds its bands.", "In our tests on oxides, the gap in r²SCAN with a U missed measured ones by 0.5 eV on average, and was about as often too wide as too narrow.", "r²SCAN+U+rVV10 can choose the wrong magnetic order, or give one to a crystal that really has none."], "values": {"formation_energy_eV_per_atom": -1.314, "energy_above_hull_meV_per_atom": 116, "band_gap_eV": 2.0, "gap_is_direct": true, "least_direct_gap_eV": 2.0, "density_g_per_cm3": 4.15, "volume_Å3_per_atom": 29.12, "magnetic_order": "antiferromagnetic", "kind_of_order_is_decided_in_this_method": true, "net_moment_μB_per_formula_unit": 0.0, "dimensions_of_bonding": 3, "is_polar": false, "nearest_neighbours_Å": {"Co–O": 1.81, "Cs–O": 2.73}, "neighbours": {"Cs1": "4 O at 2.85 Å [CsO₄, with angles of 63, 136 and 137°]", "Cs2": "4 O (2 at 2.73 and 2 at 3.58 Å, the nearest two 65° apart) and 1 Co at 3.38 Å [CsO₄, with angles of 65, 104 and 147°]", "Co": "4 O at 1.81 Å [CoO₄ tetrahedron]", "O": "1 Co at 1.81 Å and 4 Cs (1 at 2.73, 2 at 2.85 and 1 at 3.58 Å)"}, "lowest_mixture_of_other_formulas": [{"formula": "Cs6Co2O7", "space_group": "P2_1/c", "share_of_atoms": 0.833, "formation_energy_eV_per_atom": -1.438, "structure_is_from": "the Materials Project"}, {"formula": "Cs2O", "space_group": "R-3m", "share_of_atoms": 0.167, "formation_energy_eV_per_atom": -1.212, "structure_is_from": "the Materials Project"}], "energy_above_that_mixture_meV_per_atom": 86}, "structure": {"cell": {"a": 6.928, "c": 10.921}, "sites": [["Cs", "4c", 0, 0.5, 0], ["Cs", "4e", 0, 0, 0.3092], ["Co", "2a", 0, 0, 0], ["O", "8i", 0.1494, 0.1494, 0.0978]], "relaxed_in": "r²SCAN+U+rVV10 (U = 2.3 eV on Co)", "before_relaxation": {"source": "a calculated one from the Alexandria database", "space_group": "I-42m", "cell": {"a": 7.057, "c": 11.817}, "sites": [["Cs", "4c", 0, 0.5, 0], ["Cs", "4e", 0, 0, 0.2884], ["Co", "2a", 0, 0, 0], ["O", "8i", 0.1473, 0.1473, 0.0918]]}}, "notes_on_the_results": {"notes": ["The strongest bonds, judged by their lengths, form a three-dimensional network, which would be layers without the Cs–O bonds of 3.58 Å or more.", "The crystal lies 116 meV per atom above another structure of this formula, one built by analogy with a form of Cs₄FeO₄, in space group P2_1/c. That structure has a formation energy of −1.430 eV per atom and 23.0 Å³ per atom, and is listed with 36 atoms in its primitive cell. On its own mesh of k-points, that structure's gap is 2.0 eV in r²SCAN+U+rVV10 (a full calculation may find another magnetic order, and a gap that differs by about 1 eV).", "Occupations of the d shells' natural orbitals, out of 1 for each spin, with U = 2.3 eV on Co: Co, majority 1.00 × 2, 0.99 × 3 and minority 0.42 × 2, 0.41, 0.37, 0.36."]}, "run_times": {"relaxation_and_ground_state": ["The learned potential PET-OMat, first guess at the structure, which DFT may not use (9 atoms): 15 s on 4 vCPUs (Intel Xeon).", "r²SCAN+U+rVV10 single point, 12 runs (spin-polarised): from 12 s (9 atoms, 3×3×3 k-mesh, light settings) to 59 s (9 atoms, 6×6×6 k-mesh) on 4 vCPUs (Intel Xeon), summing to 6.0 min.", "r²SCAN+U+rVV10 single point, 4 runs (18 atoms, spin-polarised): from 8 s to 34 s (both of those: 64 k-points, light settings) on 16 vCPUs, summing to 86 s.", "r²SCAN+U+rVV10 relaxation (9 atoms, 32 k-points, spin-polarised, 7 steps): 43 s on 4 vCPUs (Intel Xeon).", "r²SCAN+U+rVV10 relaxation (9 atoms, 75 k-points, spin-polarised, 2 steps): 5 s on 16 vCPUs (AMD EPYC).", "r²SCAN+U+rVV10 single point (9 atoms, 3×3×3 k-mesh, light settings): 16 s on 4 vCPUs (Intel Xeon).", "r²SCAN+U+rVV10 single point with band energies, 2 runs (18 atoms, 108 k-points, spin-polarised): 48 s (bands at 22 k-points) and 74 s (bands at 43 k-points) on 16 vCPUs (Intel Xeon).", "Together these used 86 vCPU-minutes."]}}